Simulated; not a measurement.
{"formula": "Zr2FeAl3", "space_group": "P6_3/mmc", "property": "relaxed structure and formation energy", "method": {"name": "r²SCAN", "program": "dft", "known_error": "On magnetic metals in our tests, it missed measured formation enthalpies by 0.08 eV per atom and volumes by 2% on average. Its competing phases and elements may have used any of our builds. Put on one zero, their energies agreed within 0.13 meV per atom in nine of ten, but about one magnetic run in fifty ended in another state."}, "notes": ["A learned potential took the relaxation's first steps, and DFT finished it. No distortion of lower symmetry was looked for, except any that an order of spins or orbitals brings, so the crystal may be unstable against one.", "The hull is built from a list of measured and predicted phases of these elements, in the same method. Most of those were relaxed by a learned potential and then loosely by DFT, which in a few left the potential's cell as it was.", "In our tests the cohesive energies of 22 transition metals missed by 0.4 eV per atom on average, and a compound carries its elements' errors in proportion.", "The states at the Fermi level are averaged over about 0.1 eV.", "The formation energy is relative to ω-Zr (lower in r²SCAN than its usual form), ferromagnetic bcc Fe and fcc Al.", "Our list of phases has no other structure of this formula, so none was compared.", "r²SCAN puts the magnetic metals Cr, Fe and Co too low in energy beside many of their compounds, so one that has been made can seem unstable, most of all where that element is among its competing phases. In our tests, the formation energies of CoSb, Co₂P, Zr₂Co, HfCo₂, FeGe, FeSi and Cr₃Si lay about 0.1 to 0.2 eV per atom above measured ones, but those of Pt's alloys with Cr or Fe (CrPt₃, FePt, FePt₃ and Fe₃Pt) lay about as far below.", "r²SCAN can give a metal moments that are too large, or that the real one lacks, and can choose the wrong order."], "caution": "Some of these results are doubtful; see the notes after them.", "values": {"formation_energy_eV_per_atom": -0.508, "energy_above_hull_meV_per_atom": 0, "cohesive_energy_eV_per_atom": 4.98, "band_gap_eV": 0.0, "states_at_fermi_level_per_eV_per_atom": 0.59, "unenhanced_sommerfeld_coefficient_mJ_per_K2_per_mol_of_atoms": 1.39, "density_g_per_cm3": 5.2, "volume_Å3_per_atom": 16.98, "magnetic_order": "antiferromagnetic", "kind_of_order_is_decided_in_this_method": true, "net_moment_μB_per_formula_unit": 0.0, "dimensions_of_bonding": 3, "is_polar": false, "nearest_neighbours_Å": {"Fe–Al": 2.61, "Zr–Al": 3.03}, "neighbours": {"Zr": "9 Al (3 at 3.03 and 6 at 3.09 Å), 3 Fe at 3.08 Å and 4 Zr (3 at 3.20 and 1 at 3.23 Å)", "Fe": "6 Al at 2.61 Å and 6 Zr at 3.08 Å [icosahedron]", "Al": "2 Fe at 2.61 Å, 4 Al (2 at 2.63 and 2 at 2.64 Å) and 6 Zr (2 at 3.03 and 4 at 3.09 Å) [icosahedron]"}, "lowest_mixture_of_other_formulas": [{"formula": "ZrAl2", "space_group": "P6_3/mmc", "share_of_atoms": 0.667, "formation_energy_eV_per_atom": -0.607, "structure_is_from": "the Materials Project"}, {"formula": "Zr2Fe3Al", "space_group": "P6_3/mmc", "share_of_atoms": 0.333, "formation_energy_eV_per_atom": -0.31, "structure_is_from": "the Materials Project"}], "energy_above_that_mixture_meV_per_atom": 0}, "structure": {"cell": {"a": 5.266, "c": 8.487}, "sites": [["Zr", "4f", "1/3", "2/3", 0.0596], ["Fe", "2a", 0, 0, 0], ["Al", "6h", 0.8331, 0.6662, 0.25]], "relaxed_in": "r²SCAN", "before_relaxation": {"source": "a calculated one from the Alexandria database", "space_group": "P6_3/mmc", "cell": {"a": 5.27, "c": 8.363}, "sites": [["Zr", "4f", "1/3", "2/3", 0.0579], ["Fe", "2a", 0, 0, 0], ["Al", "6h", 0.8348, 0.6696, 0.25]]}}, "notes_on_the_results": {"notes": ["The relaxed crystal is itself among the listed phases, one from Alexandria.", "A non-collinear magnetic order, of which none was calculated, is likely to be lower."]}, "run_times": {"relaxation_and_ground_state": ["The learned potential PET-OMat, first guess at the structure, which DFT may not use (12 atoms): 11 s on 4 vCPUs (AMD EPYC).", "r²SCAN single point, 8 runs (12 atoms): from 9 s (245 k-points, light settings) to 25 s (288 k-points, spin-polarised, light settings) on 4 vCPUs (Intel Xeon), summing to 2.3 min.", "r²SCAN single point, 10 runs (spin-polarised): from 12 s (24 atoms, 96 k-points, light settings) to 57 s (24 atoms, 224 k-points) on 16 vCPUs, summing to 3.9 min.", "r²SCAN relaxation, 2 runs (spin-polarised): 8 s (12 atoms, 245 k-points, 6 steps) and 13 s (24 atoms, 90 k-points, 5 steps) on 16 vCPUs.", "r²SCAN single point, 2 runs (12 atoms, spin-polarised, light settings): 3.4 min (196 k-points) and 4.0 min (192 k-points) on 4 vCPUs (Intel Xeon).", "r²SCAN single point with band energies (24 atoms, 224 k-points, bands at 135 k-points, spin-polarised): 75 s on 16 vCPUs (Intel Xeon).", "Together these used 2.1 vCPU-hours."]}}